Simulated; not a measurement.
{"material": "amorphous SiO₂/largely crystalline HfO₂ with an oxide layer of 50% Ca and 50% Pb", "family": "dipole layers between amorphous silica and largely crystalline hafnia", "design": {"dopant": "Ca", "codopant": "Pb", "share": 50}, "added_cations_1e14_per_cm2": {"Ca": 3.63, "Pb": 3.63}, "method": "Learned potentials made this structure. NEP89 quenched the two films, and PET-MAD relaxed them, and then, with every mass set to 25 u, melted the middle of the stack at 5000 K, held it at 3200 K for 4.5 ps, cooled it to 1400 K in 9 ps and then to 100 K, and relaxed it. r²SCAN at 500 eV (PAW, Γ point, dipole correction) then relaxed it for up to 12 steps, towards 0.12 eV/Å. Atoms tagged 0 stayed where the potentials put them, and those tagged 2 moved as one body. The undoped stacks' and crystalline oxides' values were calculated beforehand in the DFT code, with the same PAW files. A threshold shift is the vacuum step of a blank, which is the same stack with a layer of HfO₂, less this stack's.", "check_against_measurements": "This method missed its check: for six elements, differences between mean shifts were 0.32 V off, where 0.25 was allowed and predicting no change gives 0.44. That supports a large change's direction, and not its size. The other quantities are unchecked. No measured shift was compared for Ca. No measured shift was compared for Pb.", "limits": "There is no silicon channel, gate metal or fixed charge, and the layer was put at the interface by hand. The potentials have no explicit long-range electrostatics. PET-MAD's energies favour large dipoles more than r²SCAN's do, so it probably exaggerates differences between layers. The slab's free faces can set its gap. The melt's height is fixed by an assumed volume for each oxide, which the added thickness mostly repeats.", "note": "This is one small glass. Its step scatters from glass to glass by 0.6 to 1.2 V, depending on the layer, so only the mean of many is a prediction. A state's shares are as the DFT code divides it among the atoms, and another division would give other shares.", "zero_of_the_shifts": "The blank only adds HfO₂ to HfO₂, which should shift nothing, yet its vacuum step lies 0.26 ± 0.05 V from that of the stack with no layer, for an unknown cause. So the zero of these shifts is unsure by about that much, and those from the blank were mostly more negative than the measured ones.", "threshold_shift_of_all_cells_V": {"mean": -0.841, "standard_error": 0.073, "cells": 128, "mean_from_the_stack_with_no_layer": -0.576}, "r2SCAN": {"vacuum_step_hafnia_less_silica_eV": 0.946, "slab_gap_eV": 3.019, "highest_filled_state_shares": {"O": 0.81, "Si": 0.0, "Hf": 0.04, "Ca": 0.0, "Pb": 0.15}, "lowest_empty_state_shares": {"O": 0.65, "Si": 0.23, "Hf": 0.0, "Ca": 0.07, "Pb": 0.04}, "threshold_shift_V": -2.315, "largest_force_left_eV_per_angstrom": 0.282, "dopants": {"Ca": {"effective_coordination_number": 3.89, "oxygen_bond_angstrom": 2.279, "share_of_its_oxygens_on_Si": 0.53, "share_of_its_oxygens_on_Hf": 0.67}, "Pb": {"effective_coordination_number": 3.5, "oxygen_bond_angstrom": 2.328, "share_of_its_oxygens_on_Si": 0.0, "share_of_its_oxygens_on_Hf": 1.0}}, "Si_O_Si_bridges": 43, "oxygens_on_one_Si": 9, "O_O_bonds": 0}, "structure_from_the_learned_potentials": {"cell_angstrom": [10.5, 10.5, 29.0], "elements": "O O Si O O O O Si Si O O Si O O O Si O O Si Si Si O O Si O O O Si O O Si Si O O O O O Si Si O O O Si Si O O Si O O Si O O O O O O O O O Si O Si Si O O O O Si Si O O Si Hf O O O Hf Hf O O O Hf O Hf O Hf Hf O O Hf Hf O O O O Hf O O O O Hf Hf O Hf Hf O O O O O O O O O Hf Hf Hf Hf O O O O O Hf O O Hf O O O O Hf O O O Hf Hf O O O Hf O O O O Ca Pb O Ca O Pb Pb O Pb Ca Ca O O O O", "tags": "1000101110101100011011011111001100111011010100010001010111100101000010001122121211112122222221222112121221121122111212221221111111121222112212211111111111111111", "positions_angstrom": [[9.876, 2.784, 10.894], [0.514, 7.755, 7.994], [7.578, 5.099, 6.032], [5.448, 2.96, 7.386], [9.738, 0.126, 11.2], [6.96, 9.418, 5.815], [9.112, 8.137, 11.411], [8.286, 2.751, 11.455], [2.642, 0.52, 9.462], [1.35, 4.02, 5.448], [2.428, 9.786, 13.331], [0.034, 3.964, 6.432], [1.254, 1.345, 9.844], [4.3, 8.326, 12.11], [3.249, 5.728, 5.678], [6.077, 6.374, 8.286], [7.47, 6.648, 5.458], [9.708, 6.258, 9.573], [10.093, 1.265, 10.1], [3.808, 7.034, 6.442], [5.25, 2.917, 11.012], [7.924, 1.771, 10.187], [5.039, 7.69, 5.613], [3.896, 1.335, 16.712], [0.385, 6.19, 11.881], [7.294, 9.802, 10.508], [5.586, 1.408, 10.525], [6.71, 5.505, 11.215], [6.71, 7.757, 7.719], [0.316, 5.029, 7.624], [6.814, 0.64, 9.758], [2.965, 9.286, 11.933], [4.504, 6.445, 7.816], [2.979, 3.756, 7.519], [8.247, 7.331, 18.09], [3.238, 10.493, 10.873], [8.244, 5.712, 11.676], [4.164, 3.02, 8.343], [9.484, 6.624, 11.128], [7.927, 9.82, 13.118], [4.05, 3.232, 5.195], [1.815, 6.073, 9.691], [5.555, 2.891, 5.78], [8.489, 9.628, 11.658], [9.461, 0.794, 8.626], [3.743, 1.508, 8.752], [9.966, 0.881, 7.096], [5.484, 9.032, 19.937], [0.534, 10.145, 6.784], [2.902, 4.169, 5.928], [2.411, 9.718, 8.523], [6.26, 6.231, 9.87], [6.595, 4.036, 5.268], [6.753, 3.828, 11.017], [0.008, 2.388, 6.82], [4.513, 6.982, 14.397], [5.673, 5.958, 12.348], [3.016, 6.037, 12.16], [1.891, 8.27, 11.201], [0.559, 6.25, 8.634], [9.084, 4.483, 5.866], [4.356, 6.852, 12.815], [1.488, 8.949, 7.438], [4.466, 3.714, 9.787], [8.576, 0.774, 6.286], [6.12, 1.372, 5.605], [6.996, 5.216, 7.567], [7.029, 0.372, 6.541], [1.815, 6.67, 11.232], [2.605, 8.134, 6.552], [6.599, 0.377, 8.165], [6.583, 7.89, 6.094], [1.557, 2.109, 18.471], [0.242, 9.06, 19.999], [6.468, 5.571, 23.797], [1.549, 0.323, 21.991], [4.087, 3.82, 19.733], [2.66, 9.07, 22.273], [7.512, 2.0, 16.057], [9.326, 3.821, 21.792], [8.333, 0.176, 18.058], [1.889, 0.644, 14.767], [4.202, 0.349, 15.448], [9.424, 3.771, 19.569], [4.026, 2.073, 23.761], [1.689, 9.097, 18.444], [0.074, 0.319, 23.378], [4.079, 0.323, 21.797], [9.275, 2.072, 23.752], [2.663, 2.072, 22.282], [7.91, 5.57, 22.269], [9.273, 5.575, 23.748], [6.47, 9.066, 23.797], [2.898, 1.985, 20.167], [1.217, 2.071, 23.805], [5.325, 0.317, 23.382], [4.077, 3.82, 21.798], [7.82, 3.8, 18.227], [6.58, 8.885, 16.132], [6.796, 3.818, 21.99], [4.267, 7.266, 19.616], [5.323, 7.318, 23.375], [2.966, 9.16, 20.097], [5.324, 3.819, 23.383], [7.912, 2.07, 22.274], [8.163, 5.609, 20.105], [2.768, 3.763, 18.273], [1.546, 3.821, 21.991], [5.401, 5.307, 19.411], [0.024, 3.3, 17.752], [9.324, 7.319, 21.786], [6.796, 0.319, 21.987], [0.321, 7.715, 17.936], [1.629, 2.165, 13.605], [6.997, 1.855, 18.143], [0.071, 3.82, 23.38], [6.909, 9.002, 18.397], [2.66, 5.572, 22.275], [1.216, 5.573, 23.799], [9.328, 0.324, 21.79], [3.073, 7.582, 18.024], [4.074, 7.318, 21.791], [6.469, 2.067, 23.801], [4.482, 0.337, 19.747], [8.139, 1.946, 20.012], [0.172, 2.121, 19.985], [9.598, 0.293, 19.694], [5.442, 2.208, 19.596], [6.707, 5.388, 16.249], [3.296, 0.5, 18.066], [5.79, 0.181, 18.079], [0.071, 7.32, 23.372], [8.185, 9.049, 20.097], [1.543, 7.321, 21.98], [4.026, 9.068, 23.747], [7.91, 9.069, 22.267], [6.991, 5.709, 18.255], [1.794, 9.372, 16.228], [6.794, 7.32, 21.98], [1.218, 9.067, 23.797], [9.622, 7.318, 19.627], [9.275, 9.071, 23.742], [4.024, 5.573, 23.753], [2.4, 1.939, 16.344], [0.097, 5.481, 19.413], [2.222, 3.264, 12.002], [10.022, 9.182, 16.1], [5.679, 7.366, 18.092], [6.065, 3.546, 15.241], [0.561, 0.318, 18.18], [1.408, 5.513, 17.571], [7.028, 7.13, 14.901], [5.04, 2.46, 16.916], [9.621, 2.755, 15.475], [4.065, 8.511, 16.116], [6.787, 0.19, 14.83], [10.423, 0.705, 15.241], [7.979, 2.641, 12.976], [4.469, 3.079, 12.358], [3.02, 5.638, 20.204]]}, "structure_after_r2SCAN": {"cell_angstrom": [10.5, 10.5, 29.0], "elements": "O O Si O O O O Si Si O O Si O O O Si O O Si Si Si O O Si O O O Si O O Si Si O O O O O Si Si O O O Si Si O O Si O O Si O O O O O O O O O Si O Si Si O O O O Si Si O O Si Hf O O O Hf Hf O O O Hf O Hf O Hf Hf O O Hf Hf O O O O Hf O O O O Hf Hf O Hf Hf O O O O O O O O O Hf Hf Hf Hf O O O O O Hf O O Hf O O O O Hf O O O Hf Hf O O O Hf O O O O Ca Pb O Ca O Pb Pb O Pb Ca Ca O O O O", "tags": "1000101110101100011011011111001100111011010100010001010111100101000010001122121211112122222221222112121221121122111212221221111111121222112212211111111111111111", "positions_angstrom": [[9.871, 2.759, 10.789], [0.514, 7.755, 7.994], [7.578, 5.099, 6.032], [5.448, 2.96, 7.386], [9.792, 0.057, 11.13], [6.96, 9.418, 5.815], [9.13, 8.094, 11.476], [8.307, 2.742, 11.334], [2.671, 0.504, 9.467], [1.35, 4.02, 5.448], [2.758, 9.415, 13.256], [0.034, 3.964, 6.432], [1.276, 1.297, 9.744], [4.47, 8.12, 11.708], [3.249, 5.728, 5.678], [6.077, 6.374, 8.286], [7.47, 6.648, 5.458], [9.725, 6.282, 9.573], [10.167, 1.227, 10.083], [3.808, 7.034, 6.442], [5.344, 2.885, 10.976], [7.917, 1.672, 10.183], [5.039, 7.69, 5.613], [3.895, 1.552, 16.127], [0.446, 6.167, 11.852], [7.331, 9.704, 10.43], [5.593, 1.356, 10.524], [6.8, 5.435, 11.131], [6.71, 7.757, 7.719], [0.316, 5.029, 7.624], [6.815, 0.565, 9.762], [3.144, 9.125, 11.76], [4.504, 6.445, 7.816], [2.979, 3.756, 7.519], [8.19, 7.428, 17.526], [3.355, 10.397, 10.788], [8.315, 5.63, 11.627], [4.164, 3.02, 8.343], [9.53, 6.603, 11.142], [7.918, 9.914, 13.015], [4.05, 3.232, 5.195], [1.832, 5.996, 9.626], [5.555, 2.891, 5.78], [8.522, 9.608, 11.601], [9.461, 0.794, 8.626], [3.743, 1.508, 8.752], [9.966, 0.881, 7.096], [5.412, 9.132, 19.384], [0.534, 10.145, 6.784], [2.902, 4.169, 5.928], [2.411, 9.718, 8.523], [6.311, 6.246, 9.851], [6.595, 4.036, 5.268], [6.844, 3.791, 10.786], [0.008, 2.388, 6.82], [4.557, 6.975, 14.161], [5.73, 5.758, 12.264], [3.071, 5.947, 12.038], [1.97, 8.198, 11.048], [0.559, 6.25, 8.634], [9.084, 4.483, 5.866], [4.456, 6.76, 12.615], [1.488, 8.949, 7.438], [4.474, 3.683, 9.807], [8.576, 0.774, 6.286], [6.12, 1.372, 5.605], [6.996, 5.216, 7.567], [7.029, 0.372, 6.541], [1.861, 6.613, 11.151], [2.605, 8.134, 6.552], [6.599, 0.377, 8.165], [6.583, 7.89, 6.094], [1.53, 2.183, 17.932], [0.189, 9.138, 19.446], [6.422, 5.658, 23.233], [1.502, 0.41, 21.427], [4.033, 3.913, 19.181], [2.614, 9.157, 21.709], [7.618, 2.112, 15.616], [9.279, 3.909, 21.228], [8.325, 0.231, 17.5], [1.965, 0.553, 14.317], [4.203, 0.445, 14.964], [9.409, 3.858, 19.031], [3.979, 2.16, 23.197], [1.615, 9.125, 17.88], [0.027, 0.407, 22.814], [4.032, 0.411, 21.233], [9.228, 2.16, 23.188], [2.616, 2.16, 21.718], [7.863, 5.658, 21.705], [9.226, 5.663, 23.184], [6.423, 9.153, 23.233], [2.855, 2.077, 19.618], [1.17, 2.158, 23.241], [5.278, 0.404, 22.818], [4.03, 3.907, 21.234], [7.802, 3.892, 17.722], [6.512, 9.003, 15.693], [6.749, 3.906, 21.426], [4.225, 7.334, 19.072], [5.277, 7.405, 22.811], [2.911, 9.292, 19.498], [5.277, 3.906, 22.819], [7.865, 2.157, 21.711], [8.136, 5.713, 19.542], [2.741, 3.812, 17.686], [1.5, 3.908, 21.428], [5.352, 5.382, 18.872], [-0.023, 3.348, 17.204], [9.277, 7.407, 21.222], [6.75, 0.406, 21.424], [0.264, 7.745, 17.4], [1.881, 1.628, 12.718], [6.99, 1.97, 17.644], [0.025, 3.908, 22.816], [6.834, 9.088, 17.888], [2.613, 5.66, 21.711], [1.169, 5.66, 23.235], [9.281, 0.412, 21.226], [3.015, 7.623, 17.482], [4.028, 7.405, 21.227], [6.422, 2.154, 23.237], [4.418, 0.45, 19.182], [8.11, 2.01, 19.456], [0.157, 2.199, 19.441], [9.57, 0.367, 19.163], [5.391, 2.336, 19.008], [6.809, 5.481, 15.734], [3.27, 0.777, 17.479], [5.766, 0.303, 17.549], [0.024, 7.407, 22.808], [8.139, 9.136, 19.545], [1.496, 7.408, 21.416], [3.98, 9.156, 23.184], [7.863, 9.157, 21.703], [6.959, 5.789, 17.74], [1.776, 9.466, 15.78], [6.747, 7.407, 21.416], [1.171, 9.155, 23.233], [9.563, 7.391, 19.073], [9.229, 9.158, 23.179], [3.978, 5.66, 23.189], [2.426, 2.128, 15.619], [0.07, 5.547, 18.864], [2.519, 3.488, 12.281], [9.82, 9.572, 15.718], [5.636, 7.431, 17.571], [6.244, 3.682, 14.61], [0.509, 0.393, 17.608], [1.411, 5.644, 17.04], [7.22, 7.302, 14.579], [5.103, 2.606, 16.251], [9.64, 2.916, 15.034], [4.021, 8.61, 15.616], [6.596, 0.371, 14.54], [10.502, 0.9, 14.709], [7.912, 2.739, 12.837], [4.763, 3.119, 12.413], [2.953, 5.723, 19.615]]}, "run_times": ["melt and quench of 2 cells with the learned potential PET-MAD, 64 runs (160 atoms): 2,418 to 5,605 s each on 4 vCPUs (AMD EPYC, Intel Xeon).", "r²SCAN relaxation, 128 runs (160 atoms): 101 to 1,026 s each on 16 vCPUs (AMD EPYC, Intel Xeon).", "HSE06 single point, 4 runs (160 atoms): 413 to 654 s each on 16 vCPUs (AMD EPYC)."]}